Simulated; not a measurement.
{"series": "A molecule breaks one of a surface atom's bonds (the etchant: HF; the surface: β-Si₃N₄(0001) with 6.0 NH₂ and 6.0 NH per nm²; the site: 1; the bond: to *NH (a back bond); the atom's end groups: F; the atom's bonds to the solid: 3; the reacting element: Hf)", "what_changes": "the proton's relay", "about": "These values are gathered from the members' own records, and the series may have further members that aren't given here. A pair of members is compared in the methods that have both. The methods disagree on it if two put it in opposite orders, each by more than any stated margin, and it's otherwise too close to tell if one is within that margin. Signs are counted likewise. A percentage is null where the mean size is within the margin. Agreement between methods doesn't show that they're right.", "quantities": [{"quantity": "the barrier from the lowest earlier minimum on the surface to the saddle, in eV", "methods_and_checks": [{"for": ["H₂O"], "about": "Plane-wave PAW DFT on slabs in VASP 6.6.1, with no zero-point terms. A learned potential proposed the structures, r²SCAN+rVV10 converged them, and any other method is a single point on those. Where 17 saddles from the same search were set against experiments, mostly for small molecules on silicon and metals, r²SCAN+rVV10's energy from the gas was off by 0.38 eV on average (70% of their mean size), and too low in 16. Against seven measured activation energies of eliminations from silanes, halodisilanes and germanes in the gas, r²SCAN+rVV10 with zero-point terms was off by 0.18 eV on average (8%), and missed our mark on the changes between like reactions (0.28 eV off, or about 100% of their mean size). On those molecules ωB97M-V (7%) and CCSD(T) (5%) met our marks. The highest step of one atom's removal didn't predict the measured activation energies of eight whole etches of Si and SiO₂, and missed our mark. Three of those, all by halogens or their atoms, had a stage for which no path to a stable product was found, and the other five were off by 0.8 eV on average (about 80%). These checks, and any counts of repeated searches, are from calculations in our DFT code, another code. The quickest 26 of 28 steps that were searched afresh in both codes had the same sort of outcome, though in one a search found only a part of the path. Their r²SCAN+rVV10 barriers and other energies differed by a mean 0.018 eV (under 2%), and by at most 0.05 eV but for two reaction energies (0.13 and 0.28 eV), whose searches probably found different products. The other 2 weren't compared. RPBE has no dispersion term, so can put a state that dispersion binds, as it does a large adsorbed molecule, far too high. The methods' agreement is therefore also counted without it."}, {"for": ["none"], "about": "Plane-wave PAW DFT on slabs in VASP 6.6.1, with no zero-point terms. A learned potential proposed the structures, r²SCAN+rVV10 converged them, and any other method is a single point on those. Where 17 saddles from the same search were set against experiments, mostly for small molecules on silicon and metals, r²SCAN+rVV10's energy from the gas was off by 0.38 eV on average (70% of their mean size), and too low in 16. Against seven measured activation energies of eliminations from silanes, halodisilanes and germanes in the gas, r²SCAN+rVV10 with zero-point terms was off by 0.18 eV on average (8%), and missed our mark on the changes between like reactions (0.28 eV off, or about 100% of their mean size). On those molecules ωB97M-V (7%) and CCSD(T) (5%) met our marks. The highest step of one atom's removal didn't predict the measured activation energies of eight whole etches of Si and SiO₂, and missed our mark. Three of those, all by halogens or their atoms, had a stage for which no path to a stable product was found, and the other five were off by 0.8 eV on average (about 80%). These checks, and any counts of repeated searches, are from calculations in our DFT code, another code. The quickest 26 of 28 steps that were searched afresh in both codes had the same sort of outcome, though in one a search found only a part of the path. Their r²SCAN+rVV10 barriers and other energies differed by a mean 0.018 eV (under 2%), and by at most 0.05 eV but for two reaction energies (0.13 and 0.28 eV), whose searches probably found different products. The other 2 weren't compared. RPBE has no dispersion term, so can put a state that dispersion binds, as it does a large adsorbed molecule, far too high. The methods' agreement is therefore also counted without it. A value “on a cluster” is a hybrid's on the slab, corrected to the named method on a cluster that is cut from it, and so isn't independent of that hybrid's."}], "members": [{"member": "H₂O", "note": "Its own record lists a doubt. The bond may stay as a dative one, so this is an addition across it. A proton is held on the way by the surface's own N, so the surface helps this path as a base or a relay would. The relay gives its proton to a neighbouring NH₂, which delivers it with almost no barrier, and without the relay. Saddle 2 only turns that group, which the step doesn't need. ", "r²SCAN+rVV10": 0.36, "HSE06-D3(BJ)": 0.39, "rev-vdW-DF2": 0.38, "RPBE": 0.46}, {"member": "none", "note": "Its own record lists a doubt. The bond may stay as a dative one, so this is an addition across it.", "r²SCAN+rVV10": 0.66, "HSE06-D3(BJ)": 0.68, "rev-vdW-DF2": 0.72, "RPBE": 0.74, "ωB97M-V on a cluster": 0.64}], "agreement": {"margin": 0.03, "all methods but RPBE and ωB97M-V on a cluster": {"on_each_member's_sign": {"agree": 2, "disagree": 0}, "on_each_pair's_order": {"agree": 1, "disagree": 0}}, "all methods": {"on_each_member's_sign": {"agree": 2, "disagree": 0}, "on_each_pair's_order": {"agree": 1, "disagree": 0}}, "HSE06-D3(BJ) against r²SCAN+rVV10": {"on_each_member's_sign": {"agree": 2, "disagree": 0}, "on_each_pair's_order": {"agree": 1, "disagree": 0}, "mean_difference": 0.025, "mean_absolute_difference_as_percent_of_the_mean_size": 4.9, "mean_absolute_difference_in_changes_between_members_as_percent_of_their_mean_size": 3.3}, "rev-vdW-DF2 against r²SCAN+rVV10": {"on_each_member's_sign": {"agree": 2, "disagree": 0}, "on_each_pair's_order": {"agree": 1, "disagree": 0}, "mean_difference": 0.04, "mean_absolute_difference_as_percent_of_the_mean_size": 7.8, "mean_absolute_difference_in_changes_between_members_as_percent_of_their_mean_size": 13.3}, "RPBE against r²SCAN+rVV10": {"on_each_member's_sign": {"agree": 2, "disagree": 0}, "on_each_pair's_order": {"agree": 1, "disagree": 0}, "mean_difference": 0.09, "mean_absolute_difference_as_percent_of_the_mean_size": 17.6, "mean_absolute_difference_in_changes_between_members_as_percent_of_their_mean_size": 6.7}}}, {"quantity": "the largest rise on the whole way from the reactants to the products, any desorption included, in eV"}, {"quantity": "the saddle's energy from the gas, in eV", "methods_and_checks": [{"for": ["H₂O"], "about": "Plane-wave PAW DFT on slabs in VASP 6.6.1, with no zero-point terms. A learned potential proposed the structures, r²SCAN+rVV10 converged them, and any other method is a single point on those. Where 17 saddles from the same search were set against experiments, mostly for small molecules on silicon and metals, r²SCAN+rVV10's energy from the gas was off by 0.38 eV on average (70% of their mean size), and too low in 16. Against seven measured activation energies of eliminations from silanes, halodisilanes and germanes in the gas, r²SCAN+rVV10 with zero-point terms was off by 0.18 eV on average (8%), and missed our mark on the changes between like reactions (0.28 eV off, or about 100% of their mean size). On those molecules ωB97M-V (7%) and CCSD(T) (5%) met our marks. The highest step of one atom's removal didn't predict the measured activation energies of eight whole etches of Si and SiO₂, and missed our mark. Three of those, all by halogens or their atoms, had a stage for which no path to a stable product was found, and the other five were off by 0.8 eV on average (about 80%). These checks, and any counts of repeated searches, are from calculations in our DFT code, another code. The quickest 26 of 28 steps that were searched afresh in both codes had the same sort of outcome, though in one a search found only a part of the path. Their r²SCAN+rVV10 barriers and other energies differed by a mean 0.018 eV (under 2%), and by at most 0.05 eV but for two reaction energies (0.13 and 0.28 eV), whose searches probably found different products. The other 2 weren't compared. RPBE has no dispersion term, so can put a state that dispersion binds, as it does a large adsorbed molecule, far too high. The methods' agreement is therefore also counted without it."}, {"for": ["none"], "about": "Plane-wave PAW DFT on slabs in VASP 6.6.1, with no zero-point terms. A learned potential proposed the structures, r²SCAN+rVV10 converged them, and any other method is a single point on those. Where 17 saddles from the same search were set against experiments, mostly for small molecules on silicon and metals, r²SCAN+rVV10's energy from the gas was off by 0.38 eV on average (70% of their mean size), and too low in 16. Against seven measured activation energies of eliminations from silanes, halodisilanes and germanes in the gas, r²SCAN+rVV10 with zero-point terms was off by 0.18 eV on average (8%), and missed our mark on the changes between like reactions (0.28 eV off, or about 100% of their mean size). On those molecules ωB97M-V (7%) and CCSD(T) (5%) met our marks. The highest step of one atom's removal didn't predict the measured activation energies of eight whole etches of Si and SiO₂, and missed our mark. Three of those, all by halogens or their atoms, had a stage for which no path to a stable product was found, and the other five were off by 0.8 eV on average (about 80%). These checks, and any counts of repeated searches, are from calculations in our DFT code, another code. The quickest 26 of 28 steps that were searched afresh in both codes had the same sort of outcome, though in one a search found only a part of the path. Their r²SCAN+rVV10 barriers and other energies differed by a mean 0.018 eV (under 2%), and by at most 0.05 eV but for two reaction energies (0.13 and 0.28 eV), whose searches probably found different products. The other 2 weren't compared. RPBE has no dispersion term, so can put a state that dispersion binds, as it does a large adsorbed molecule, far too high. The methods' agreement is therefore also counted without it. A value “on a cluster” is a hybrid's on the slab, corrected to the named method on a cluster that is cut from it, and so isn't independent of that hybrid's."}], "members": [{"member": "H₂O", "note": "Its own record lists a doubt. The bond may stay as a dative one, so this is an addition across it. A proton is held on the way by the surface's own N, so the surface helps this path as a base or a relay would. The relay gives its proton to a neighbouring NH₂, which delivers it with almost no barrier, and without the relay. Saddle 2 only turns that group, which the step doesn't need. ", "r²SCAN+rVV10": -1.29, "HSE06-D3(BJ)": -1.0, "rev-vdW-DF2": -1.03, "RPBE": -0.05}, {"member": "none", "note": "Its own record lists a doubt. The bond may stay as a dative one, so this is an addition across it.", "r²SCAN+rVV10": -0.16, "HSE06-D3(BJ)": -0.02, "rev-vdW-DF2": -0.02, "RPBE": 0.32, "ωB97M-V on a cluster": -0.06}], "agreement": {"margin": 0.03, "all methods but RPBE and ωB97M-V on a cluster": {"on_each_member's_sign": {"agree": 1, "disagree": 0, "too_close_to_tell": 1}, "on_each_pair's_order": {"agree": 1, "disagree": 0}}, "all methods": {"on_each_member's_sign": {"agree": 1, "disagree": 1}, "on_each_pair's_order": {"agree": 1, "disagree": 0}}, "HSE06-D3(BJ) against r²SCAN+rVV10": {"on_each_member's_sign": {"agree": 1, "disagree": 0, "too_close_to_tell": 1}, "on_each_pair's_order": {"agree": 1, "disagree": 0}, "mean_difference": 0.215, "mean_absolute_difference_as_percent_of_the_mean_size": 29.7, "mean_absolute_difference_in_changes_between_members_as_percent_of_their_mean_size": 13.3}, "rev-vdW-DF2 against r²SCAN+rVV10": {"on_each_member's_sign": {"agree": 1, "disagree": 0, "too_close_to_tell": 1}, "on_each_pair's_order": {"agree": 1, "disagree": 0}, "mean_difference": 0.2, "mean_absolute_difference_as_percent_of_the_mean_size": 27.6, "mean_absolute_difference_in_changes_between_members_as_percent_of_their_mean_size": 10.6}, "RPBE against r²SCAN+rVV10": {"on_each_member's_sign": {"agree": 1, "disagree": 1}, "on_each_pair's_order": {"agree": 1, "disagree": 0}, "mean_difference": 0.86, "mean_absolute_difference_as_percent_of_the_mean_size": 118.6, "mean_absolute_difference_in_changes_between_members_as_percent_of_their_mean_size": 67.3}}}, {"quantity": "the adsorption energy, in eV", "methods_and_checks": [{"for": ["H₂O"], "about": "Plane-wave PAW DFT on slabs in VASP 6.6.1, with no zero-point terms. A learned potential proposed the structures, r²SCAN+rVV10 converged them, and any other method is a single point on those. Where 17 saddles from the same search were set against experiments, mostly for small molecules on silicon and metals, r²SCAN+rVV10's energy from the gas was off by 0.38 eV on average (70% of their mean size), and too low in 16. Against seven measured activation energies of eliminations from silanes, halodisilanes and germanes in the gas, r²SCAN+rVV10 with zero-point terms was off by 0.18 eV on average (8%), and missed our mark on the changes between like reactions (0.28 eV off, or about 100% of their mean size). On those molecules ωB97M-V (7%) and CCSD(T) (5%) met our marks. The highest step of one atom's removal didn't predict the measured activation energies of eight whole etches of Si and SiO₂, and missed our mark. Three of those, all by halogens or their atoms, had a stage for which no path to a stable product was found, and the other five were off by 0.8 eV on average (about 80%). These checks, and any counts of repeated searches, are from calculations in our DFT code, another code. The quickest 26 of 28 steps that were searched afresh in both codes had the same sort of outcome, though in one a search found only a part of the path. Their r²SCAN+rVV10 barriers and other energies differed by a mean 0.018 eV (under 2%), and by at most 0.05 eV but for two reaction energies (0.13 and 0.28 eV), whose searches probably found different products. The other 2 weren't compared. RPBE has no dispersion term, so can put a state that dispersion binds, as it does a large adsorbed molecule, far too high. The methods' agreement is therefore also counted without it."}, {"for": ["none"], "about": "Plane-wave PAW DFT on slabs in VASP 6.6.1, with no zero-point terms. A learned potential proposed the structures, r²SCAN+rVV10 converged them, and any other method is a single point on those. Where 17 saddles from the same search were set against experiments, mostly for small molecules on silicon and metals, r²SCAN+rVV10's energy from the gas was off by 0.38 eV on average (70% of their mean size), and too low in 16. Against seven measured activation energies of eliminations from silanes, halodisilanes and germanes in the gas, r²SCAN+rVV10 with zero-point terms was off by 0.18 eV on average (8%), and missed our mark on the changes between like reactions (0.28 eV off, or about 100% of their mean size). On those molecules ωB97M-V (7%) and CCSD(T) (5%) met our marks. The highest step of one atom's removal didn't predict the measured activation energies of eight whole etches of Si and SiO₂, and missed our mark. Three of those, all by halogens or their atoms, had a stage for which no path to a stable product was found, and the other five were off by 0.8 eV on average (about 80%). These checks, and any counts of repeated searches, are from calculations in our DFT code, another code. The quickest 26 of 28 steps that were searched afresh in both codes had the same sort of outcome, though in one a search found only a part of the path. Their r²SCAN+rVV10 barriers and other energies differed by a mean 0.018 eV (under 2%), and by at most 0.05 eV but for two reaction energies (0.13 and 0.28 eV), whose searches probably found different products. The other 2 weren't compared. RPBE has no dispersion term, so can put a state that dispersion binds, as it does a large adsorbed molecule, far too high. The methods' agreement is therefore also counted without it. A value “on a cluster” is a hybrid's on the slab, corrected to the named method on a cluster that is cut from it, and so isn't independent of that hybrid's."}], "members": [{"member": "H₂O", "note": "Its own record lists a doubt. The bond may stay as a dative one, so this is an addition across it.", "r²SCAN+rVV10": -1.64, "HSE06-D3(BJ)": -1.39, "rev-vdW-DF2": -1.41, "RPBE": -0.51}, {"member": "none", "note": "Its own record lists a doubt. The bond may stay as a dative one, so this is an addition across it.", "r²SCAN+rVV10": -0.82, "HSE06-D3(BJ)": -0.7, "rev-vdW-DF2": -0.75, "RPBE": -0.42, "ωB97M-V on a cluster": -0.67}], "agreement": {"margin": 0.03, "all methods but RPBE and ωB97M-V on a cluster": {"on_each_member's_sign": {"agree": 2, "disagree": 0}, "on_each_pair's_order": {"agree": 1, "disagree": 0}}, "all methods": {"on_each_member's_sign": {"agree": 2, "disagree": 0}, "on_each_pair's_order": {"agree": 1, "disagree": 0}}, "HSE06-D3(BJ) against r²SCAN+rVV10": {"on_each_member's_sign": {"agree": 2, "disagree": 0}, "on_each_pair's_order": {"agree": 1, "disagree": 0}, "mean_difference": 0.185, "mean_absolute_difference_as_percent_of_the_mean_size": 15.0, "mean_absolute_difference_in_changes_between_members_as_percent_of_their_mean_size": 15.9}, "rev-vdW-DF2 against r²SCAN+rVV10": {"on_each_member's_sign": {"agree": 2, "disagree": 0}, "on_each_pair's_order": {"agree": 1, "disagree": 0}, "mean_difference": 0.15, "mean_absolute_difference_as_percent_of_the_mean_size": 12.2, "mean_absolute_difference_in_changes_between_members_as_percent_of_their_mean_size": 19.5}, "RPBE against r²SCAN+rVV10": {"on_each_member's_sign": {"agree": 2, "disagree": 0}, "on_each_pair's_order": {"agree": 1, "disagree": 0}, "mean_difference": 0.765, "mean_absolute_difference_as_percent_of_the_mean_size": 62.2, "mean_absolute_difference_in_changes_between_members_as_percent_of_their_mean_size": 89.0}}}, {"quantity": "the reaction energy, in eV", "methods_and_checks": [{"for": ["H₂O"], "about": "Plane-wave PAW DFT on slabs in VASP 6.6.1, with no zero-point terms. A learned potential proposed the structures, r²SCAN+rVV10 converged them, and any other method is a single point on those. Where 17 saddles from the same search were set against experiments, mostly for small molecules on silicon and metals, r²SCAN+rVV10's energy from the gas was off by 0.38 eV on average (70% of their mean size), and too low in 16. Against seven measured activation energies of eliminations from silanes, halodisilanes and germanes in the gas, r²SCAN+rVV10 with zero-point terms was off by 0.18 eV on average (8%), and missed our mark on the changes between like reactions (0.28 eV off, or about 100% of their mean size). On those molecules ωB97M-V (7%) and CCSD(T) (5%) met our marks. The highest step of one atom's removal didn't predict the measured activation energies of eight whole etches of Si and SiO₂, and missed our mark. Three of those, all by halogens or their atoms, had a stage for which no path to a stable product was found, and the other five were off by 0.8 eV on average (about 80%). These checks, and any counts of repeated searches, are from calculations in our DFT code, another code. The quickest 26 of 28 steps that were searched afresh in both codes had the same sort of outcome, though in one a search found only a part of the path. Their r²SCAN+rVV10 barriers and other energies differed by a mean 0.018 eV (under 2%), and by at most 0.05 eV but for two reaction energies (0.13 and 0.28 eV), whose searches probably found different products. The other 2 weren't compared. RPBE has no dispersion term, so can put a state that dispersion binds, as it does a large adsorbed molecule, far too high. The methods' agreement is therefore also counted without it. A relay comes back unchanged, so it can't change this energy. Any differences here only show which forms of the surface and the product each case's search found."}, {"for": ["none"], "about": "Plane-wave PAW DFT on slabs in VASP 6.6.1, with no zero-point terms. A learned potential proposed the structures, r²SCAN+rVV10 converged them, and any other method is a single point on those. Where 17 saddles from the same search were set against experiments, mostly for small molecules on silicon and metals, r²SCAN+rVV10's energy from the gas was off by 0.38 eV on average (70% of their mean size), and too low in 16. Against seven measured activation energies of eliminations from silanes, halodisilanes and germanes in the gas, r²SCAN+rVV10 with zero-point terms was off by 0.18 eV on average (8%), and missed our mark on the changes between like reactions (0.28 eV off, or about 100% of their mean size). On those molecules ωB97M-V (7%) and CCSD(T) (5%) met our marks. The highest step of one atom's removal didn't predict the measured activation energies of eight whole etches of Si and SiO₂, and missed our mark. Three of those, all by halogens or their atoms, had a stage for which no path to a stable product was found, and the other five were off by 0.8 eV on average (about 80%). These checks, and any counts of repeated searches, are from calculations in our DFT code, another code. The quickest 26 of 28 steps that were searched afresh in both codes had the same sort of outcome, though in one a search found only a part of the path. Their r²SCAN+rVV10 barriers and other energies differed by a mean 0.018 eV (under 2%), and by at most 0.05 eV but for two reaction energies (0.13 and 0.28 eV), whose searches probably found different products. The other 2 weren't compared. RPBE has no dispersion term, so can put a state that dispersion binds, as it does a large adsorbed molecule, far too high. The methods' agreement is therefore also counted without it. A value “on a cluster” is a hybrid's on the slab, corrected to the named method on a cluster that is cut from it, and so isn't independent of that hybrid's. A relay comes back unchanged, so it can't change this energy. Any differences here only show which forms of the surface and the product each case's search found."}], "members": [{"member": "H₂O", "note": "Its own record lists a doubt. The bond may stay as a dative one, so this is an addition across it.", "r²SCAN+rVV10": -1.74, "HSE06-D3(BJ)": -1.52, "rev-vdW-DF2": -1.53, "RPBE": -1.02}, {"member": "none", "note": "Its own record lists a doubt. The bond may stay as a dative one, so this is an addition across it.", "r²SCAN+rVV10": -1.74, "HSE06-D3(BJ)": -1.52, "rev-vdW-DF2": -1.53, "RPBE": -1.02, "ωB97M-V on a cluster": -1.65}], "agreement": {"margin": 0.03, "all methods but RPBE and ωB97M-V on a cluster": {"on_each_member's_sign": {"agree": 2, "disagree": 0}, "on_each_pair's_order": {"agree": 0, "disagree": 0, "too_close_to_tell": 1}}, "all methods": {"on_each_member's_sign": {"agree": 2, "disagree": 0}, "on_each_pair's_order": {"agree": 0, "disagree": 0, "too_close_to_tell": 1}}, "HSE06-D3(BJ) against r²SCAN+rVV10": {"on_each_member's_sign": {"agree": 2, "disagree": 0}, "on_each_pair's_order": {"agree": 0, "disagree": 0, "too_close_to_tell": 1}, "mean_difference": 0.22, "mean_absolute_difference_as_percent_of_the_mean_size": 12.6, "mean_absolute_difference_in_changes_between_members_as_percent_of_their_mean_size": null}, "rev-vdW-DF2 against r²SCAN+rVV10": {"on_each_member's_sign": {"agree": 2, "disagree": 0}, "on_each_pair's_order": {"agree": 0, "disagree": 0, "too_close_to_tell": 1}, "mean_difference": 0.21, "mean_absolute_difference_as_percent_of_the_mean_size": 12.1, "mean_absolute_difference_in_changes_between_members_as_percent_of_their_mean_size": null}, "RPBE against r²SCAN+rVV10": {"on_each_member's_sign": {"agree": 2, "disagree": 0}, "on_each_pair's_order": {"agree": 0, "disagree": 0, "too_close_to_tell": 1}, "mean_difference": 0.72, "mean_absolute_difference_as_percent_of_the_mean_size": 41.4, "mean_absolute_difference_in_changes_between_members_as_percent_of_their_mean_size": null}}}]}